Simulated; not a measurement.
{"formula": "C34H22F4", "space_group": "P-1", "property": "electric field gradients and quadrupole couplings", "method": {"name": "r²SCAN+rVV10", "program": "dft", "known_error": "In our tests on 74 crystals, 83 quadrupole couplings of various elements lay typically 10% from the measured ones, and within 25% four times in five, though small ones can be far off."}, "notes": ["The gradients are for atoms at rest. Vzz is the tensor's principal value of largest size. A coupling is the size of eQVzz/h, for the isotope's tabulated quadrupole moment Q (Stone, IAEA, INDC(NDS)-0833, 2021). A site's number counts its element's sites in the structure's order.", "Our tests had no ²H. Where water or a CH₃, NH₃ or NH₄ group turns, a measured coupling is an average, and can be far smaller.", "The remaining notes are on the crystal's structure and ground state.", "In a crystal of molecules, the gap in r²SCAN+rVV10 was typically 35 to 45% narrower than by G₀W₀ in our tests."], "caution": "Some of these results are doubtful; see the notes after them.", "values": {"sites": {"C1": {"Vzz_1e21_V_per_m2": 1.74, "asymmetry": 0.13}, "C2": {"Vzz_1e21_V_per_m2": 1.81, "asymmetry": 0.15}, "C3": {"Vzz_1e21_V_per_m2": 2.8, "asymmetry": 0.17}, "C4": {"Vzz_1e21_V_per_m2": -4.37, "asymmetry": 0.84}, "C5": {"Vzz_1e21_V_per_m2": 2.93, "asymmetry": 0.17}, "C6": {"Vzz_1e21_V_per_m2": -4.36, "asymmetry": 0.81}, "C7": {"Vzz_1e21_V_per_m2": 2.98, "asymmetry": 0.15}, "C8": {"Vzz_1e21_V_per_m2": 2.93, "asymmetry": 0.16}, "C9": {"Vzz_1e21_V_per_m2": 1.53, "asymmetry": 0.14}, "C10": {"Vzz_1e21_V_per_m2": 2.32, "asymmetry": 0.56}, "C11": {"Vzz_1e21_V_per_m2": 2.27, "asymmetry": 0.55}, "C12": {"Vzz_1e21_V_per_m2": 2.66, "asymmetry": 0.42}, "C13": {"Vzz_1e21_V_per_m2": 2.9, "asymmetry": 0.16}, "C14": {"Vzz_1e21_V_per_m2": 2.81, "asymmetry": 0.16}, "C15": {"Vzz_1e21_V_per_m2": 2.53, "asymmetry": 0.26}, "C16": {"Vzz_1e21_V_per_m2": 2.77, "asymmetry": 0.02}, "C17": {"Vzz_1e21_V_per_m2": 2.7, "asymmetry": 0.32}, "H1": {"Vzz_1e21_V_per_m2": 2.92, "asymmetry": 0.06, "Vzz_axis": "towards a neighbouring C", "isotope": "2H", "quadrupole_coupling_size_MHz": 0.202, "highest_NQR_line_MHz": 0.154}, "H2": {"Vzz_1e21_V_per_m2": 2.86, "asymmetry": 0.08, "Vzz_axis": "towards a neighbouring C", "isotope": "2H", "quadrupole_coupling_size_MHz": 0.198, "highest_NQR_line_MHz": 0.152}, "H3": {"Vzz_1e21_V_per_m2": 2.86, "asymmetry": 0.08, "Vzz_axis": "towards a neighbouring C", "isotope": "2H", "quadrupole_coupling_size_MHz": 0.197, "highest_NQR_line_MHz": 0.152}, "H4": {"Vzz_1e21_V_per_m2": 2.88, "asymmetry": 0.06, "Vzz_axis": "towards a neighbouring C", "isotope": "2H", "quadrupole_coupling_size_MHz": 0.199, "highest_NQR_line_MHz": 0.152}, "H5": {"Vzz_1e21_V_per_m2": 2.88, "asymmetry": 0.06, "Vzz_axis": "towards a neighbouring C", "isotope": "2H", "quadrupole_coupling_size_MHz": 0.199, "highest_NQR_line_MHz": 0.152}, "H6": {"Vzz_1e21_V_per_m2": 2.84, "asymmetry": 0.08, "Vzz_axis": "along a (towards a neighbouring C)", "isotope": "2H", "quadrupole_coupling_size_MHz": 0.196, "highest_NQR_line_MHz": 0.151}, "H7": {"Vzz_1e21_V_per_m2": 2.85, "asymmetry": 0.09, "Vzz_axis": "towards a neighbouring C", "isotope": "2H", "quadrupole_coupling_size_MHz": 0.197, "highest_NQR_line_MHz": 0.152}, "H8": {"Vzz_1e21_V_per_m2": 2.83, "asymmetry": 0.07, "Vzz_axis": "towards a neighbouring C", "isotope": "2H", "quadrupole_coupling_size_MHz": 0.196, "highest_NQR_line_MHz": 0.15}, "H9": {"Vzz_1e21_V_per_m2": 2.88, "asymmetry": 0.08, "Vzz_axis": "towards a neighbouring C", "isotope": "2H", "quadrupole_coupling_size_MHz": 0.199, "highest_NQR_line_MHz": 0.153}, "H10": {"Vzz_1e21_V_per_m2": 2.89, "asymmetry": 0.06, "Vzz_axis": "towards a neighbouring C", "isotope": "2H", "quadrupole_coupling_size_MHz": 0.2, "highest_NQR_line_MHz": 0.153}, "H11": {"Vzz_1e21_V_per_m2": 2.85, "asymmetry": 0.06, "Vzz_axis": "towards a neighbouring C", "isotope": "2H", "quadrupole_coupling_size_MHz": 0.197, "highest_NQR_line_MHz": 0.151}, "F1": {"Vzz_1e21_V_per_m2": 27.3, "asymmetry": 0.18}, "F2": {"Vzz_1e21_V_per_m2": 27.5, "asymmetry": 0.17}}}, "structure": {"cell": {"a": 7.927, "b": 8.148, "c": 10.697, "alpha": 67.91, "beta": 90.13, "gamma": 68.83}, "sites": [["C", "2i", 0.0025, 0.3072, 0.4709], ["C", "2i", 0.0531, 0.9314, 0.3363], ["C", "2i", 0.1178, 0.7489, 0.4437], ["C", "2i", 0.129, 0.9492, 0.6834], ["C", "2i", 0.1322, 0.2328, 0.998], ["C", "2i", 0.1837, 0.1814, 0.4974], ["C", "2i", 0.225, 0.2914, 0.0721], ["C", "2i", 0.2054, 0.189, 0.8908], ["C", "2i", 0.2536, 0.0007, 0.6036], ["C", "2i", 0.3083, 0.6561, 0.2261], ["C", "2i", 0.3128, 0.6195, 0.4698], ["C", "2i", 0.3685, 0.7059, 0.1053], ["C", "2i", 0.3888, 0.3078, 0.0379], ["C", "2i", 0.3674, 0.2082, 0.8553], ["C", "2i", 0.4063, 0.5871, 0.3636], ["C", "2i", 0.4077, 0.5326, 0.6023], ["C", "2i", 0.4602, 0.2715, 0.9269], ["H", "2i", 0.0048, 0.2191, 0.0247], ["H", "2i", 0.0436, 0.5529, 0.6138], ["H", "2i", 0.1438, 0.9809, 0.2705], ["H", "2i", 0.1369, 0.1371, 0.8357], ["H", "2i", 0.1697, 0.325, 0.1563], ["H", "2i", 0.1702, 0.6589, 0.223], ["H", "2i", 0.2787, 0.7314, 0.0172], ["H", "2i", 0.3362, 0.5648, 0.6816], ["H", "2i", 0.3958, 0.9044, 0.621], ["H", "2i", 0.4245, 0.1706, 0.7732], ["H", "2i", 0.4619, 0.3524, 0.0962], ["F", "2i", 0.1889, 0.7719, 0.7862], ["F", "2i", 0.299, 0.2365, 0.4147]], "relaxed_in": "r²SCAN+rVV10", "starting_structure": "a measured one from the Crystallography Open Database"}, "ground_state": {"method": "r²SCAN+rVV10", "program": "dft", "energy_above_hull_meV_per_atom": 216, "magnetic_order": "none"}, "notes_on_the_results": {"notes": ["Where the asymmetry is near 1, Vzz's sign and axis say little.", "The remaining notes are on the crystal's structure and ground state.", "Its volume ends 7% smaller and its cell's b ends 7% shorter than in the measured structure from which it began. The calculation leaves out thermal and zero-point expansion."]}, "run_times": {"this_property": ["r²SCAN+rVV10 single point with electric field gradients (60 atoms, 80 k-points): 28 s on 16 vCPUs (AMD EPYC)."]}}